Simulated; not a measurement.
{"material": "amorphous C₆₁H₂₄B₁₅ at 2.814 g/cm³", "nominal_atomic_percent": {"B": 15.0, "C": 61.0, "H": 24.0}, "how_its_cells_were_made": "Learned potentials (NEPs) cooled 6 melts of about 120 atoms (starting temperature 4000 K) at 8.8 to 560 K/ps, at the stated density. Of several coolings of each, the amorphous one of lowest energy was annealed by the learned potential PET-MAD. The amorphous ones were 6 from NEP89. VASP, in r²SCAN+rVV10 without spin, then relaxed each glass's atoms at 0 K. Springs hindered gas molecules from forming while it was hot. The density is an input. So fast a quench leaves far more dangling bonds than a real film has, and the composition may really crystallise or unmix.", "cell": "Number 6 of 6. One cell's values scatter about the glass's.", "atoms_in_the_cell": {"B": 18, "C": 72, "H": 28}, "structure": {"method": "A learned potential's quench, last relaxed in r²SCAN+rVV10 by our DFT code.", "cubic_cell_side_angstrom": 8.626, "positions_angstrom": {"B": [[7.62, 1.06, 8.27], [0.14, 8.47, 4.65], [6.27, 6.28, 5.89], [6.78, 4.67, 3.64], [5.89, 1.5, 2.76], [6.28, 2.76, 7.4], [2.04, 2.24, 4.33], [2.77, 3.65, 5.73], [2.59, 3.21, 8.53], [0.42, 4.49, 3.49], [1.54, 7.14, 2.73], [4.92, 4.42, 7.56], [6.55, 8.22, 2.84], [8.26, 3.3, 1.97], [1.56, 8.49, 0.77], [1.09, 0.02, 7.36], [3.94, 2.65, 3.35], [4.21, 5.53, 0.08]], "C": [[4.32, 1.9, 0.83], [8.04, 8.34, 3.23], [3.06, 8.02, 4.89], [4.24, 3.83, 6.22], [6.38, 6.06, 8.62], [5.38, 4.7, 2.84], [4.22, 7.07, 3.05], [0.11, 7.46, 2.28], [5.06, 4.19, 5.15], [2.46, 4.42, 1.96], [5.44, 5.75, 7.56], [6.8, 2.3, 0.19], [3.75, 8.04, 2.01], [8.02, 5.58, 3.42], [3.88, 2.42, 8.15], [2.45, 7.52, 1.55], [2.81, 5.53, 8.06], [7.44, 7.1, 6.51], [5.04, 6.75, 6.56], [5.65, 7.16, 3.37], [4.52, 1.18, 3.58], [7.49, 4.25, 5.85], [3.4, 0.79, 2.64], [7.25, 2.83, 6.12], [4.9, 7.93, 0.96], [7.31, 8.43, 0.4], [7.64, 3.39, 3.38], [6.49, 0.55, 5.39], [2.9, 3.76, 4.15], [4.13, 0.49, 4.89], [1.0, 7.03, 7.29], [7.73, 8.49, 5.93], [0.05, 6.33, 6.43], [2.12, 0.74, 8.35], [8.56, 5.58, 0.81], [7.34, 7.14, 8.15], [4.84, 2.94, 7.24], [2.11, 4.42, 7.78], [1.98, 4.62, 3.35], [7.19, 1.99, 3.62], [3.59, 0.99, 8.4], [2.26, 3.01, 1.41], [2.13, 2.2, 5.91], [7.34, 3.52, 0.8], [8.41, 0.79, 6.97], [2.37, 6.52, 7.12], [4.48, 4.06, 3.88], [8.39, 1.09, 3.49], [2.08, 0.75, 3.33], [7.41, 4.85, 0.2], [1.03, 1.72, 3.11], [6.13, 0.1, 1.35], [1.31, 4.22, 6.57], [3.43, 2.19, 1.94], [5.2, 6.42, 0.98], [8.03, 6.19, 2.08], [3.36, 6.7, 4.18], [0.14, 6.83, 8.59], [0.93, 2.46, 1.83], [8.49, 2.08, 6.24], [5.14, 0.45, 5.99], [5.75, 1.63, 1.19], [1.01, 2.77, 6.69], [6.58, 2.01, 5.02], [6.38, 4.87, 5.22], [1.73, 8.49, 4.36], [5.13, 6.09, 2.42], [5.12, 8.11, 7.08], [0.11, 8.06, 0.93], [4.3, 8.35, 8.28], [2.04, 6.11, 3.8], [0.1, 4.97, 6.16]], "H": [[5.43, 4.08, 1.95], [3.51, 4.64, 1.95], [2.56, 6.62, 0.94], [8.14, 6.39, 4.13], [4.5, 4.36, 0.39], [4.11, 6.44, 6.18], [5.57, 2.35, 4.9], [1.6, 1.66, 8.43], [6.36, 0.05, 4.45], [3.52, 1.26, 5.26], [1.0, 2.62, 7.77], [3.0, 7.36, 7.12], [6.1, 8.28, 7.45], [2.06, 5.16, 1.32], [5.88, 6.75, 4.33], [0.09, 1.8, 5.23], [7.61, 4.63, 7.78], [0.77, 4.92, 0.87], [2.92, 7.9, 5.93], [2.41, 6.06, 6.14], [0.55, 1.72, 1.1], [8.54, 3.4, 4.2], [4.99, 1.37, 6.49], [1.42, 6.17, 4.68], [3.91, 6.01, 4.78], [7.02, 6.43, 1.84], [3.5, 7.66, 8.31], [2.62, 1.39, 6.41]]}}, "density": {"method": "It's an input.", "g_per_cm3": 2.81}, "pressure": {"method": "The static pressure at that density, in r²SCAN+rVV10 by our DFT code.", "known_error": "It was within 1.5 GPa of VASP's in 19 films. It depends on the quench, and isn't a prediction of a deposited film's stress.", "caution": "Some of these results are doubtful; see the notes after them.", "gpa": 33.8, "notes_on_the_results": {"caution": ["At this density the quenched network is strongly compressed, so the values below aren't those of a film that is free of stress."]}}, "thermal_conductivity": {"method": "Calculated by the harmonic theory of Allen and Feldman, in r²SCAN+rVV10 without spin, by our plane-wave PAW DFT code. That relaxed the cell's atoms again at its volume, to 0.003 eV/Å, and found its force constants by perturbation theory, at 500 eV and the k-point (¼, ¼, ¼). They were interpolated to 4×4×4 wavevectors. The long-ranged forces of the Born charges are left out in this cell, where the filled and empty levels at that k-point, which may be a defect's, lie within 0.5 eV, and the levels there are smeared by 0.05 eV. A mode's diffusivity sums its couplings to the others by the heat flux, and we gave that sum's delta function a Gaussian's standard deviation of 2.8 meV, which is four spacings of the lower half of the modes. The modes have Bose–Einstein statistics, and the structure is frozen at every temperature. Anharmonicity, the long free paths of sound waves, any electrons' heat and a film's interfaces are left out.", "known_error": "It failed its check, and can read far too low. For 17 films of silicon nitride, silicon and carbon at room temperature, it gave a median 0.7 of the measured value, and 0.4 to 1.0 for eight in ten. It told them apart no better than one constant does. Hydrogenated silicon came out at a third of the measured value, and a bulk diamond-like carbon at under a tenth. Three carbon films read 0.8 to 1.5 at room temperature, and 0.4 to 0.9 at 100 K.", "cautions": ["Some of these results are doubtful; see the notes after them."], "at_300_k_w_per_m_k": 1.88, "along_x_y_and_z_at_300_k_w_per_m_k": [2.1, 1.9, 1.64], "by_temperature_w_per_m_k": {"100 K": 0.441, "150 K": 0.833, "200 K": 1.22, "250 K": 1.58, "300 K": 1.88, "400 K": 2.34, "500 K": 2.64, "600 K": 2.85}, "notes_on_the_results": {"cautions": ["In this cell, halving or doubling the Gaussian changes the value at 300 K by 12%.", "In this cell, halving or doubling the Gaussian changes the value at 100 K by 36%."]}}, "run_times": ["r²SCAN+rVV10 relaxation, perturbation theory and Allen–Feldman sums in our DFT code (118 atoms): 376 s on 16 vCPUs (AMD EPYC)."]}